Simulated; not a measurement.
{"formula": "C5H10Cl4N3O2P3", "space_group": "P-1", "property": "electric field gradients and quadrupole couplings", "method": {"name": "r²SCAN+rVV10", "program": "dft", "known_error": "In our tests on 74 crystals, 83 quadrupole couplings of various elements lay typically 10% from the measured ones, and within 25% four times in five, though small ones can be far off."}, "notes": ["The gradients are for atoms at rest. Vzz is the tensor's principal value of largest size. A coupling is the size of eQVzz/h, for the isotope's tabulated quadrupole moment Q (Stone, IAEA, INDC(NDS)-0833, 2021). A site's number counts its element's sites in the structure's order.", "Our tests had no ²H, and no ¹⁴N in a molecule. Where water or a CH₃, NH₃ or NH₄ group turns, a measured coupling is an average, and can be far smaller.", "The remaining notes are on the crystal's structure and ground state.", "In a crystal of molecules, the gap in r²SCAN+rVV10 was typically 35 to 45% narrower than by G₀W₀ in our tests."], "caution": "Some of these results are doubtful; see the notes after them.", "values": {"sites": {"C1": {"Vzz_1e21_V_per_m2": 0.8, "asymmetry": 0.14}, "C2": {"Vzz_1e21_V_per_m2": -0.34, "asymmetry": 0.42}, "C3": {"Vzz_1e21_V_per_m2": 5.25, "asymmetry": 0.14}, "C4": {"Vzz_1e21_V_per_m2": 0.77, "asymmetry": 0.26}, "C5": {"Vzz_1e21_V_per_m2": 5.21, "asymmetry": 0.13}, "H1": {"Vzz_1e21_V_per_m2": 2.81, "asymmetry": 0.03, "isotope": "2H", "quadrupole_coupling_size_MHz": 0.194, "highest_NQR_line_MHz": 0.147}, "H2": {"Vzz_1e21_V_per_m2": 2.73, "asymmetry": 0.03, "isotope": "2H", "quadrupole_coupling_size_MHz": 0.188, "highest_NQR_line_MHz": 0.143}, "H3": {"Vzz_1e21_V_per_m2": 2.78, "asymmetry": 0.04, "isotope": "2H", "quadrupole_coupling_size_MHz": 0.192, "highest_NQR_line_MHz": 0.146}, "H4": {"Vzz_1e21_V_per_m2": 2.66, "asymmetry": 0.08, "isotope": "2H", "quadrupole_coupling_size_MHz": 0.184, "highest_NQR_line_MHz": 0.141}, "H5": {"Vzz_1e21_V_per_m2": 2.62, "asymmetry": 0.07, "isotope": "2H", "quadrupole_coupling_size_MHz": 0.181, "highest_NQR_line_MHz": 0.139}, "H6": {"Vzz_1e21_V_per_m2": 2.79, "asymmetry": 0.04, "isotope": "2H", "quadrupole_coupling_size_MHz": 0.193, "highest_NQR_line_MHz": 0.147}, "H7": {"Vzz_1e21_V_per_m2": 2.82, "asymmetry": 0.04, "isotope": "2H", "quadrupole_coupling_size_MHz": 0.195, "highest_NQR_line_MHz": 0.148}, "H8": {"Vzz_1e21_V_per_m2": 2.61, "asymmetry": 0.08, "isotope": "2H", "quadrupole_coupling_size_MHz": 0.18, "highest_NQR_line_MHz": 0.139}, "H9": {"Vzz_1e21_V_per_m2": 2.69, "asymmetry": 0.08, "isotope": "2H", "quadrupole_coupling_size_MHz": 0.186, "highest_NQR_line_MHz": 0.143}, "H10": {"Vzz_1e21_V_per_m2": 2.82, "asymmetry": 0.04, "isotope": "2H", "quadrupole_coupling_size_MHz": 0.195, "highest_NQR_line_MHz": 0.148}, "P1": {"Vzz_1e21_V_per_m2": -5.31, "asymmetry": 0.91}, "P2": {"Vzz_1e21_V_per_m2": -5.45, "asymmetry": 0.83}, "P3": {"Vzz_1e21_V_per_m2": 3.58, "asymmetry": 0.38}, "O1": {"Vzz_1e21_V_per_m2": 15.2, "asymmetry": 0.78, "isotope": "17O", "quadrupole_coupling_size_MHz": 9.39, "highest_NQR_line_MHz": 2.57}, "O2": {"Vzz_1e21_V_per_m2": 15.3, "asymmetry": 0.73, "isotope": "17O", "quadrupole_coupling_size_MHz": 9.47, "highest_NQR_line_MHz": 2.62}, "N1": {"Vzz_1e21_V_per_m2": 5.87, "asymmetry": 0.25, "isotope": "14N", "quadrupole_coupling_size_MHz": 2.9, "highest_NQR_line_MHz": 2.35}, "N2": {"Vzz_1e21_V_per_m2": 5.56, "asymmetry": 0.37, "isotope": "14N", "quadrupole_coupling_size_MHz": 2.75, "highest_NQR_line_MHz": 2.32}, "N3": {"Vzz_1e21_V_per_m2": 5.69, "asymmetry": 0.22, "isotope": "14N", "quadrupole_coupling_size_MHz": 2.81, "highest_NQR_line_MHz": 2.27}, "Cl1": {"Vzz_1e21_V_per_m2": 28.5, "asymmetry": 0.04, "Vzz_axis": "towards a neighbouring P", "isotope": "35Cl", "quadrupole_coupling_size_MHz": 56.4, "highest_NQR_line_MHz": 28.2}, "Cl2": {"Vzz_1e21_V_per_m2": 28.0, "asymmetry": 0.04, "Vzz_axis": "towards a neighbouring P", "isotope": "35Cl", "quadrupole_coupling_size_MHz": 55.2, "highest_NQR_line_MHz": 27.6}, "Cl3": {"Vzz_1e21_V_per_m2": 27.9, "asymmetry": 0.01, "Vzz_axis": "towards a neighbouring P", "isotope": "35Cl", "quadrupole_coupling_size_MHz": 55.1, "highest_NQR_line_MHz": 27.6}, "Cl4": {"Vzz_1e21_V_per_m2": 28.3, "asymmetry": 0.03, "Vzz_axis": "towards a neighbouring P", "isotope": "35Cl", "quadrupole_coupling_size_MHz": 56.0, "highest_NQR_line_MHz": 28.0}}}, "structure": {"cell": {"a": 7.813, "b": 9.642, "c": 10.524, "alpha": 70.58, "beta": 71.04, "gamma": 73.28}, "sites": [["C", "2i", 0.0804, 0.1621, 0.2785], ["C", "2i", 0.2835, 0.1119, 0.2814], ["C", "2i", 0.3, 0.9758, 0.4062], ["C", "2i", 0.3544, 0.2379, 0.2934], ["C", "2i", 0.3941, 0.0646, 0.1484], ["H", "2i", -0.0026, 0.1962, 0.3729], ["H", "2i", 0.027, 0.0728, 0.2707], ["H", "2i", 0.062, 0.2594, 0.1903], ["H", "2i", 0.2377, 0.0077, 0.504], ["H", "2i", 0.2354, 0.8896, 0.4049], ["H", "2i", 0.2756, 0.2702, 0.3895], ["H", "2i", 0.3399, 0.3369, 0.206], ["H", "2i", 0.3395, 0.9791, 0.1353], ["H", "2i", 0.3957, 0.16, 0.0566], ["H", "2i", 0.4995, 0.2029, 0.295], ["P", "2i", 0.0129, 0.2934, 0.7512], ["P", "2i", 0.2751, 0.4242, 0.7625], ["P", "2i", 0.3726, 0.1363, 0.7261], ["O", "2i", 0.4122, 0.9955, 0.8501], ["O", "2i", 0.5079, 0.0922, 0.5916], ["N", "2i", 0.0692, 0.4345, 0.7609], ["N", "2i", 0.1684, 0.1555, 0.716], ["N", "2i", 0.422, 0.2773, 0.7452], ["Cl", "2i", 0.1393, 0.6346, 0.3876], ["Cl", "2i", 0.1726, 0.7821, 0.071], ["Cl", "2i", 0.2655, 0.471, 0.9382], ["Cl", "2i", 0.3676, 0.6034, 0.6195]], "relaxed_in": "r²SCAN+rVV10", "starting_structure": "a measured one from the Crystallography Open Database"}, "ground_state": {"method": "r²SCAN+rVV10", "program": "dft", "energy_above_hull_meV_per_atom": 175, "magnetic_order": "none"}, "notes_on_the_results": {"notes": ["By Löwdin's projections, Cl1's p orbital along the axis of Vzz holds 1.42 electrons, and the two across it 1.92 each on average; Cl2's p orbital along the axis of Vzz holds 1.42 electrons, and the two across it 1.92 each on average; Cl4's p orbital along the axis of Vzz holds 1.42 electrons, and the two across it 1.92 each on average. These counts move charge from anions to cations, so they compare only between sites with like neighbours, and to about 0.03 electron. In our tests such counts followed large changes of a gradient, but not always those of about 10%.", "Where the asymmetry is near 1, Vzz's sign and axis say little."]}, "run_times": {"this_property": ["r²SCAN+rVV10 single point with electric field gradients (54 atoms, 60 k-points): 27 s on 16 vCPUs (AMD EPYC).", "r²SCAN+rVV10 single point (54 atoms, 60 k-points): 45 s on 16 vCPUs (Intel Xeon).", "Together these used 19 vCPU-minutes."]}}